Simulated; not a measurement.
{"formula": "Fe3Ni4Ir", "space_group": "C2/m", "property": "magnetocrystalline anisotropy and orbital moments", "method": {"name": "r²SCAN with spin–orbit coupling, in the projected form, by second variation, summed by tetrahedra, without the spins' canting", "program": "dft", "known_error": "On 20 ferromagnetic metals in our tests, given their measured structures and orders, it had the measured easy direction for 16 and the anisotropy constant within a factor of two for 10, but another order can reverse its sign. r²SCAN has no unique form for spins that can tilt. On 60 random magnets with small cells, in the DFT code but with smearing, older PAW data and coarser k-meshes, the spin–orbit part in its multicollinear form, which we trust less, differed from the projected form's by a median of 21%, and had the other sign for 6."}, "notes": ["The anisotropy field is 2K/M, the magnetic hardness is √(K/μ₀M²), and the bound on the energy product is for a coercivity as large as that field.", "With so heavy an element, second variation can be a third off a self-consistent result.", "The anisotropy is for 0 K, and includes the dipolar energy. We haven't tested the orbital moments against measurements.", "An element's sites are numbered as they come in the structure.", "The remaining notes are on the crystal's structure and ground state.", "r²SCAN puts the magnetic metals Cr, Fe and Co too low in energy beside many of their compounds, so one that has been made can seem unstable, most of all where that element is among its competing phases.", "The magnetic orders were compared without spin–orbit coupling, which is strong on Ir, and can change which is lowest.", "r²SCAN can give a metal moments that are too large, or that the real one lacks, and can choose the wrong order."], "structure": {"cell": {"a": 8.079, "b": 3.586, "c": 7.158, "beta": 116.43}, "sites": [["Fe", "2a", 0, 0, 0], ["Fe", "4i", 0.4968, 0, 0.2451], ["Ni", "4i", 0.2471, 0, 0.372], ["Ni", "4i", 0.2532, 0, 0.8774], ["Ir", "2c", 0, 0, 0.5]], "relaxed_in": "r²SCAN", "starting_structure": "a calculated one from the Alexandria database"}, "values": {"anisotropy_constant_MJ_per_m3": 4.79, "anisotropy_energy_meV_per_magnetic_atom": 0.4, "easy_axis": "[1 0 −0.27]", "hard_axis": "b", "direction_is_clear_of_the_k_point_error": true, "anisotropy_field_T": 7.7, "magnetic_hardness_parameter": 1.56, "bound_on_the_energy_product_kJ_per_m3": 490, "spin_magnetisation_T": 1.57, "orbital_moments_μB": {"spins along [1 0 −0.27]": {"Fe1": 0.054, "Fe2": 0.068, "Ni1": 0.044, "Ni2": 0.041, "Ir": 0.103}, "spins along [0.55 0 1]": {"Fe1": 0.053, "Fe2": 0.065, "Ni1": 0.038, "Ni2": 0.05, "Ir": 0.101}}}, "ground_state": {"method": "r²SCAN", "program": "dft", "energy_above_hull_meV_per_atom": 42, "magnetic_order": "ferromagnetic"}, "notes_on_the_results": {"notes": ["Spin–orbit coupling is added to the collinear state by second variation. In r²SCAN the spin moments within atomic spheres are Fe1 3.01, Fe2 3.08, Ni1 0.79, Ni2 0.81, Ir 0.75 μB. The magnetic atoms are taken to be those of Fe1, Fe2, Ni1 and Ni2.", "The easiest direction is [1 0 −0.27]. Spins along [0.55 0 1] cost 0.396 meV per magnetic atom more, and along b, the hardest, 0.557. The barrier between the first two is K = 4.79 MJ/m³, to within about 0.22 from the k-points and how they are summed.", "In meV per magnetic atom, the energy along [0.55 0 1] less that along [1 0 −0.27] is made of +0.361 from spin–orbit coupling in second variation with smearing, +0.036 from removing the smearing and −0.001 from the dipolar fields between the atoms (without a sample's shape). Half the change in each element's spin–orbit energy is Fe +0.021, Ni −0.110, Ir +0.395. That splits what two elements cause together equally between them, and would add up to the first part if second order were exact.", "Orbital moments are means over a site's atoms, projected on orthogonalised (Löwdin) atomic orbitals, in second variation, and positive where parallel to the atom's spin.", "The dipolar part is summed over the spin density of the run without spin–orbit coupling. It leaves out each atom's field on itself, taking an atom to be all the points that lie nearest to it.", "In its projected form, r²SCAN sees the spin density only along the direction that is being tested, so a tilt of the spins away from that direction has no exchange field. Symmetry lets the spins cant when they lie along some of these directions. The projected form leaves out the energy of that canting, which can exceed the whole anisotropy, and reverse its sign.", "The finest k-mesh has 3,600 points. The directions' energies are summed on it by tetrahedra, which have no smearing but converge more slowly with the k-mesh. The density, the spin and orbital moments and the elements' shares have a Gaussian smearing of 0.1 eV. The PAW data and the cutoff, of 627 eV, are the defaults of the DFT code."]}, "run_times": {"this_property": ["r²SCAN single point (8 atoms, 450 k-points, spin-polarised): 29 s on 8 vCPUs (Intel Xeon).", "NumPy and SciPy, dipolar sum over the spin density: 3 s on 8 vCPUs (Intel Xeon).", "r²SCAN single point with force-theorem magnetic anisotropy, continued from the converged state (8 atoms, 450 k-points, 3,600-point k-mesh for the non-self-consistent bands, spin-polarised): 5.6 min on 8 vCPUs (Intel Xeon).", "Together these used 49 vCPU-minutes."]}}